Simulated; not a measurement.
{"series": "The hops that limit the travel of guests between the sites in zinc-blende ZnS, at the charge 0", "what_changes": "the guest", "about": "These values are gathered from the members' own records, and the series may have further members that aren't given here. A pair of members is compared in the methods that have both. The methods disagree on it if two put it in opposite orders, each by more than any stated margin, and it's otherwise too close to tell if one is within that margin. Signs are counted likewise. A percentage is null where the mean size is within the margin. Agreement between methods doesn't show that they're right.", "quantities": [{"quantity": "the migration volume, in Å³", "methods_and_checks": ["Plane-wave PAW DFT, from supercells' stresses, with each method on its own lattice. This kind missed its check against measurements. The main methods missed five measured migration volumes, all small, by 93% of their mean size on average. Only one was in a host with a gap, germanium, where r²SCAN has the right sign but over twice the size. No saddle's anisotropy was checked. A migration volume can depend on the supercell's size, mostly in oxides and Ge. In r²SCAN a larger supercell changed 13 of 77 migration volumes by over 10% and 0.5 Å³, with a median of 19% among those. Ten of them were among the 32 in oxides, and two among the five in Ge."], "members": [{"member": "an interstitial Ge", "r²SCAN": -4.2, "DD-r²SCAN": -4.4}, {"member": "an interstitial He", "r²SCAN": 2.5, "HSE06": 2.6, "PBEsol": 2.4}, {"member": "an interstitial Mo", "note": "By the search, a change of spin on the way could lower the barrier.", "r²SCAN": 16.8, "HSE06": 18.3, "PBEsol": 16.7}, {"member": "an interstitial Ni", "r²SCAN": 0.4, "HSE06": 0.4, "PBEsol": 0.5}, {"member": "an interstitial O", "r²SCAN": 0.2, "HSE06": -0.2, "PBEsol": 0.1}, {"member": "an interstitial Pd", "r²SCAN": 4.5, "HSE06": 4.2, "PBEsol": 4.4}, {"member": "an interstitial Pt", "r²SCAN": -3.6, "HSE06": -4.0, "PBEsol": -3.1}, {"member": "an interstitial Ru", "r²SCAN": 8.1, "HSE06": 9.0, "PBEsol": 8.4}, {"member": "an interstitial Si", "note": "The atom that moves most is S.", "r²SCAN": -2.1, "HSE06": -2.4, "PBEsol": -1.8}], "agreement": {"margin": 0.7, "all methods": {"on_each_member's_sign": {"agree": 7, "disagree": 0, "too_close_to_tell": 2}, "on_each_pair's_order": {"agree": 27, "disagree": 0, "too_close_to_tell": 1}}, "HSE06 against r²SCAN": {"on_each_member's_sign": {"agree": 6, "disagree": 0, "too_close_to_tell": 2}, "on_each_pair's_order": {"agree": 27, "disagree": 0, "too_close_to_tell": 1}, "mean_difference": 0.138, "mean_absolute_difference_as_percent_of_the_mean_size": 10.2, "mean_absolute_difference_in_changes_between_members_as_percent_of_their_mean_size": 10.2}, "PBEsol against r²SCAN": {"on_each_member's_sign": {"agree": 6, "disagree": 0, "too_close_to_tell": 2}, "on_each_pair's_order": {"agree": 27, "disagree": 0, "too_close_to_tell": 1}, "mean_difference": 0.1, "mean_absolute_difference_as_percent_of_the_mean_size": 4.2, "mean_absolute_difference_in_changes_between_members_as_percent_of_their_mean_size": 3.6}}}]}